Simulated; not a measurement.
{"formula": "CuAl3P2Se2", "space_group": "P-4m2", "property": "Seebeck coefficient against doping and temperature", "of": {"carriers": "holes"}, "method": {"name": "Boltzmann equation at a constant relaxation time, on HSE06's bands with spin–orbit coupling, as our own script fitted them to its levels and r²SCAN's", "program": "The DFT code and BoltzTraP2 26.3.1", "known_error": "In our only tests with gaps over 1 eV in r²SCAN, on three oxides and TiCoSb, whose gaps reach 2.2 eV, it fell short of all 14 measured coefficients, typically by a third. Our checks add no k-points between the lines that a note describes, so a value can occasionally be off by several times what they show, above all where many bands cross near an edge, as in a supercell."}, "notes": ["Each mass is that of one parabolic band with as many holes and the same conductivity or Seebeck coefficient.", "The values without an axis are for grains of all orientations side by side.", "While one sign of carrier conducts, the coefficient depends on how the relaxation time changes with energy, and not on its length. The second set of values has scattering in proportion to the density of states, which in doped crystals missed measurements by more, nearly always falling short, and sometimes had the wrong sign.", "The highest power factor is sought among the dopings of 10¹⁷ to 10²¹ per cm³ that give the coefficient the carriers' own sign, and leave the Fermi level within 0.5 eV of the gap.", "Doping only moves the Fermi level in the static crystal's bands, which is crude at 10²¹ per cm³. Phonon drag and polarons are left out, and whether the crystal can be so doped or so heated isn't calculated.", "The remaining notes are on the crystal's structure and ground state.", "r²SCAN puts Cu's and Ag's filled d levels too high, so such a compound's gap is typically 0.6 to 1.1 eV too narrow, and can close."], "values": {"net_doping_per_cm3": [1e+18, 1e+19, 1e+20, 1e+21], "seebeck_coefficient_microvolt_per_K": {"300 K": [593, 398, 221, 96], "600 K": [717, 519, 324, 147], "900 K": [762, 564, 367, 174]}, "seebeck_coefficient_with_scattering_by_density_of_states_microvolt_per_K": {"300 K": [449, 258, 108, 60], "600 K": [617, 420, 237, 125], "900 K": [709, 512, 320, 164]}, "seebeck_coefficient_by_axis_microvolt_per_K": {"a": {"300 K": [602, 407, 231, 102], "600 K": [725, 527, 332, 151], "900 K": [767, 569, 371, 177]}, "c": {"300 K": [546, 350, 167, 15], "600 K": [640, 442, 247, 74], "900 K": [695, 496, 300, 121]}}, "conductivity_over_relaxation_time_1e18_per_ohm_m_s": {"300 K": [0.032, 0.31, 2.9, 22], "600 K": [0.024, 0.24, 2.4, 21], "900 K": [0.022, 0.22, 2.1, 20]}, "conductivity_over_relaxation_time_by_axis_1e18_per_ohm_m_s": {"a": {"300 K": [0.04, 0.39, 3.8, 31], "600 K": [0.033, 0.33, 3.2, 30], "900 K": [0.03, 0.3, 3.0, 28]}, "c": {"300 K": [0.016, 0.15, 1.3, 4.3], "600 K": [0.0071, 0.07, 0.65, 3.5], "900 K": [0.0045, 0.044, 0.42, 2.9]}}, "undoped_seebeck_coefficient_microvolt_per_K": {"900 K": -499}, "undoped_seebeck_coefficient_with_scattering_by_density_of_states_microvolt_per_K": {"900 K": -961}, "undoped_seebeck_coefficient_by_axis_microvolt_per_K": {"a": {"900 K": -475}, "c": {"900 K": -741}}, "undoped_conductivity_over_relaxation_time_1e18_per_ohm_m_s": {"900 K": 0.00011}, "undoped_conductivity_over_relaxation_time_by_axis_1e18_per_ohm_m_s": {"a": {"900 K": 0.00015}, "c": {"900 K": 3e-05}}, "undoped_carriers_of_each_sign_per_cm3": {"900 K": 1400000000000000.0}, "fermi_level_below_the_valence_band_top_eV": {"300 K": [-0.09, -0.03, 0.04, 0.14], "600 K": [-0.28, -0.16, -0.03, 0.12], "900 K": [-0.48, -0.3, -0.12, 0.09]}, "conductivity_mass_in_electron_masses": {"300 K": [0.89, 0.9, 0.96, 1.3], "600 K": [1.2, 1.2, 1.2, 1.3], "900 K": [1.3, 1.3, 1.3, 1.4]}, "seebeck_mass_in_electron_masses": {"300 K": [2.2, 2.2, 2.5, 3.4], "600 K": [2.8, 2.8, 2.9, 3.0], "900 K": [2.7, 2.7, 2.7, 2.5]}, "highest_power_factor_over_relaxation_time_1e10_W_per_m_K2_s": {"300 K": 21, "600 K": 46, "900 K": 60}, "doping_at_that_power_factor_per_cm3": {"300 K": 8e+20, "600 K": 9e+20, "900 K": 1e+21}, "seebeck_coefficient_at_that_power_factor_microvolt_per_K": {"300 K": 105, "600 K": 158, "900 K": 177}, "gap_of_these_bands_eV": 1.87}, "structure": {"cell": {"a": 3.891, "c": 11.126}, "sites": [["Cu", "1a", 0, 0, 0], ["Al", "1d", 0, 0, 0.5], ["Al", "2f", 0.5, 0.5, 0.2558], ["P", "2g", 0, 0.5, 0.3773], ["Se", "2g", 0, 0.5, 0.8731]], "relaxed_in": "r²SCAN", "starting_structure": "a calculated one, made by putting other elements into a structure from the Materials Project or the Crystallography Open Database and relaxing it with the learned potential PET-OMat"}, "ground_state": {"method": "r²SCAN", "program": "dft", "energy_above_hull_meV_per_atom": 6, "magnetic_order": "none"}, "notes_on_the_results": {"notes": ["The bands are r²SCAN's, corrected by a fit to HSE06's own levels at 51 k-points. Near the edges the fit misses a point that is left out of it by about 8 meV, on average.", "The bands have a gap of 1.87 eV, against a gap of 1.18 eV in r²SCAN with spin–orbit coupling.", "Within 0.3 eV of their top, the valence bands have maxima at Γ (one valley) and at Γ (one valley, 0.05 eV lower).", "The sums count the calculated bands' states within 1.2 eV of the band edges, with BoltzTraP2's limit on the Fermi function's argument (fd._FD_XMAX) set to 60. For the second set, our script finds the mean squared velocity at each energy in bins of 0.005 meV, on up to eight randomly shifted k-meshes.", "BoltzTraP2 interpolated the bands from 1,050 k-points that symmetry leaves distinct, and misses further points near the edges by about 1 meV. The crystal's lattice planes lie up to 11.1 Å apart, so each k-point near a band edge was put on a line of 16 across the zone, at right angles to those planes. As a check, the sums were repeated with lines of half as many, and with a Fourier series that is smoother from one line to the next, each time with other random shifts. That changes the given tables of Seebeck coefficients and conductivities by 2% or less, with a coefficient's size taken as at least 86 μV/K and at most 500.", "The undoped values hang on the gap, and the coefficient above all on the assumption that electrons and holes have the same relaxation time. At 900 K they hold only for a perfect crystal, since a real one's defects can outnumber so few carriers. At 300 and 600 K so few carriers cross the gap that they aren't given."]}, "run_times": {"this_property": ["r²SCAN+SOC single point with band energies, 8 runs (8 atoms, 50 k-points): from 13 s (bands at 40 k-points) to 45 s (bands at 176 k-points) on 16 vCPUs, summing to 4.0 min.", "r²SCAN+SOC single point with band energies, 2 runs (8 atoms, 50 k-points): 20 s (bands at 8 k-points) and 24 s (bands at 10 k-points) on 4 vCPUs (AMD EPYC).", "Gaussian-process model of a hybrid's correction to the bands, 3 runs: 2 to 4 s each on 4 vCPUs (Intel Xeon), summing to 9 s.", "HSE06+SOC single point with band energies, 2 runs (8 atoms, 36 k-points, light settings): 2.2 min (bands at 18 k-points) and 2.9 min (bands at 23 k-points) on 16 vCPUs (AMD EPYC).", "BoltzTraP2, band interpolation and Boltzmann transport, 3 runs (8 atoms, 12 bands): from 15 s (553 irreducible k-points) to 21 s (1,050 irreducible k-points) on 4 vCPUs (AMD EPYC), summing to 56 s.", "BoltzTraP2, band interpolation and search for valleys (8 atoms, 12 bands, 353 irreducible k-points): 3 s on 4 vCPUs (AMD EPYC).", "Together these used 2.6 vCPU-hours."]}}